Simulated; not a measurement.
{"formula": "SrYO(BO3)", "space_group": "Pnma", "property": "Seebeck coefficient against doping and temperature", "of": {"carriers": "electrons"}, "method": {"name": "Boltzmann equation at a constant relaxation time, on r²SCAN's bands with spin–orbit coupling", "program": "The DFT code and BoltzTraP2 26.3.1", "known_error": "In our only tests with gaps over 1 eV in r²SCAN, on three oxides and TiCoSb, whose gaps reach 2.2 eV, it fell short of all 14 measured coefficients, typically by a third. Our checks add no k-points between the lines that a note describes, so a value can occasionally be off by several times what they show, above all where many bands cross near an edge, as in a supercell."}, "notes": ["Each mass is that of one parabolic band with as many electrons and the same conductivity or Seebeck coefficient.", "The values without an axis are for grains of all orientations side by side.", "While one sign of carrier conducts, the coefficient depends on how the relaxation time changes with energy, and not on its length. The second set of values has scattering in proportion to the density of states, which in doped crystals missed measurements by more, nearly always falling short, and sometimes had the wrong sign.", "Doping only moves the Fermi level in the static crystal's bands, which is crude at 10²¹ per cm³. Phonon drag and polarons are left out, and whether the crystal can be so doped or so heated isn't calculated.", "The remaining notes are on the crystal's structure and ground state.", "The gap in r²SCAN is typically 20 to 30% too narrow, by our tests."], "values": {"net_doping_per_cm3": [1e+18, 1e+19, 1e+20, 1e+21], "seebeck_coefficient_microvolt_per_K": {"300 K": [-421, -229, -79, -32], "600 K": [-516, -321, -147, -62], "900 K": [-584, -387, -205, -90]}, "seebeck_coefficient_with_scattering_by_density_of_states_microvolt_per_K": {"300 K": [-374, -185, -47, 2], "600 K": [-459, -263, -87, 13], "900 K": [-509, -312, -125, 2]}, "seebeck_coefficient_by_axis_microvolt_per_K": {"a": {"300 K": [-419, -227, -76, -25], "600 K": [-513, -317, -142, -46], "900 K": [-576, -379, -196, -64]}, "b": {"300 K": [-423, -231, -82, -45], "600 K": [-523, -328, -156, -82], "900 K": [-600, -404, -224, -113]}, "c": {"300 K": [-420, -228, -76, 13], "600 K": [-508, -312, -132, 0], "900 K": [-558, -361, -172, -22]}}, "conductivity_over_relaxation_time_1e18_per_ohm_m_s": {"300 K": [0.049, 0.49, 4.6, 28], "600 K": [0.046, 0.46, 4.3, 27], "900 K": [0.041, 0.41, 3.8, 25]}, "conductivity_over_relaxation_time_by_axis_1e18_per_ohm_m_s": {"a": {"300 K": [0.039, 0.39, 3.5, 21], "600 K": [0.036, 0.36, 3.3, 19], "900 K": [0.031, 0.31, 2.8, 16]}, "b": {"300 K": [0.069, 0.69, 6.6, 51], "600 K": [0.066, 0.66, 6.4, 50], "900 K": [0.062, 0.62, 6.0, 48]}, "c": {"300 K": [0.04, 0.4, 3.6, 12], "600 K": [0.036, 0.36, 3.3, 11], "900 K": [0.03, 0.3, 2.6, 10]}}, "fermi_level_above_the_conduction_band_bottom_eV": {"300 K": [-0.06, 0.01, 0.13, 0.4], "600 K": [-0.18, -0.06, 0.1, 0.39], "900 K": [-0.33, -0.15, 0.06, 0.36]}, "conductivity_mass_in_electron_masses": {"300 K": [0.57, 0.57, 0.61, 1.0], "600 K": [0.61, 0.61, 0.65, 1.1], "900 K": [0.69, 0.69, 0.74, 1.1]}, "seebeck_mass_in_electron_masses": {"300 K": [0.57, 0.57, 0.59, 1.1], "600 K": [0.6, 0.6, 0.64, 1.1], "900 K": [0.67, 0.68, 0.72, 1.1]}, "highest_power_factor_over_relaxation_time_1e10_W_per_m_K2_s": {"300 K": 3.4, "600 K": 11, "900 K": 21}, "doping_at_that_power_factor_per_cm3": {"300 K": 6e+20, "600 K": 6e+20, "900 K": 6e+20}, "seebeck_coefficient_at_that_power_factor_microvolt_per_K": {"300 K": -40, "600 K": -75, "900 K": -107}, "with_a_coefficient_of_at_least_100_microvolt_per_K": {"highest_power_factor_over_relaxation_time_1e10_W_per_m_K2_s": {"300 K": 3.2, "600 K": 9.9}, "doping_at_that_power_factor_per_cm3": {"300 K": 4e+19, "600 K": 3e+20}, "seebeck_coefficient_at_that_power_factor_microvolt_per_K": {"300 K": -129, "600 K": -101}}, "gap_of_these_bands_eV": 4.8}, "structure": {"cell": {"a": 10.925, "b": 3.643, "c": 9.628}, "sites": [["Sr", "4c", 0.0843, 0.25, 0.1561], ["Y", "4c", 0.1097, 0.25, 0.5828], ["B", "4c", 0.2059, 0.25, 0.8645], ["O", "4c", 0.0019, 0.25, 0.3855], ["O", "4c", 0.0786, 0.25, 0.8605], ["O", "4c", 0.2655, 0.25, 0.9907], ["O", "4c", 0.2701, 0.25, 0.7406]], "relaxed_in": "r²SCAN", "starting_structure": "a guess, made by putting other elements into another crystal's structure, and relaxing or resizing it with learned potentials"}, "ground_state": {"method": "r²SCAN", "program": "dft", "energy_above_hull_meV_per_atom": 0, "magnetic_order": "none"}, "notes_on_the_results": {"notes": ["The bands have a gap of 4.80 eV, against a gap of 4.80 eV without spin–orbit coupling.", "Within 0.3 eV of their bottom, the conduction bands have minima at Γ (one valley) and at Γ (one valley, 0.29 eV higher).", "The sums count the calculated bands' states within 1.2 eV of the band edges, with BoltzTraP2's limit on the Fermi function's argument (fd._FD_XMAX) set to 60. For the second set, our script finds the mean squared velocity at each energy in bins of 0.005 meV, on up to eight randomly shifted k-meshes.", "BoltzTraP2 interpolated the bands from 495 k-points that symmetry leaves distinct, and misses further points near the edges by about 1 meV. The crystal's lattice planes lie up to 10.9 Å apart, so each k-point near a band edge was put on a line of 16 across the zone, at right angles to those planes. As a check, the sums were repeated with lines of half as many, and with a Fourier series that is smoother from one line to the next, each time with other random shifts. That changes the given tables of Seebeck coefficients and conductivities by 4% or less, with a coefficient's size taken as at least 86 μV/K and at most 500.", "The highest power factor is sought among the dopings of 10¹⁷ to 10²¹ per cm³ that give the coefficient the carriers' own sign, and leave the Fermi level within 0.5 eV of the gap. At 300 and 600 K its coefficient is under 100 μV/K in size, so the carriers' own conduction of heat would leave a poor thermoelectric."]}, "run_times": {"this_property": ["r²SCAN+SOC single point with band energies, 3 runs (28 atoms, 32 k-points): from 26 s (bands at 28 k-points) to 50 s (bands at 73 k-points) on 16 vCPUs (AMD EPYC), summing to 1.9 min.", "r²SCAN+SOC single point with band energies, 2 runs (28 atoms, 32 k-points, bands at 192 k-points): 4.4 to 7.0 min each on 16 vCPUs (Intel Xeon).", "BoltzTraP2, band interpolation and Boltzmann transport, 3 runs (28 atoms, 22 bands): from 43 s (267 irreducible k-points) to 47 s (495 irreducible k-points) on 4 vCPUs (Intel Xeon), summing to 2.2 min.", "BoltzTraP2, band interpolation and search for valleys (28 atoms, 22 bands, 117 irreducible k-points): 2 s on 4 vCPUs (AMD EPYC).", "Together these used 3.7 vCPU-hours."]}}